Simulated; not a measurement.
{"formula": "YPtSi", "space_group": "Pnma", "property": "surface energy and work function", "of": {"face": "(1 0 0)", "terminations": ["Si, with Pt at 0.09 Å beneath it as cut", "2 Y, with Si at 1.31 Å beneath it as cut"]}, "method": {"name": "r²SCAN on a slab", "program": "dft", "known_error": "In our r²SCAN tests, work functions were 0.2 eV too low on average and up to 0.7 (37 faces of 16 crystals), and five elements' mean surface energies within 21% of measurement; compounds' are untested."}, "notes": ["The surface stress is rough: in our test on one face of a metal, it went from 0.8 to 1.9 N/m with the mesh and the thickness.", "The cut breaks 18.9 Y–Pt (2.98 to 3.19 Å), 18.9 Y–Si (2.97 to 3.17 Å), 6.3 Pt–Si (2.71 Å) and 6.3 Y–Y (3.58 Å) bonds per nm², for the two new faces together.", "The slab's two sides differ, so its energy and stress are their means, and any pair of numbers is in the order of the terminations.", "The slab is bare and stoichiometric. A learned potential (PET-OMat) chose its cut and starting positions, from which r²SCAN relaxed it, with its middle held. A reconstruction may have been missed, and no other thickness was tried.", "The values leave out spin–orbit coupling.", "The remaining notes are on the crystal's structure and ground state.", "A real form can lie above another if it is made at high pressure or temperature. DFT can also misrank two forms, as r²SCAN puts rutile above anatase, and hcp Co above bcc."], "caution": "The crystal's structure or ground state is in some doubt; see the notes after the results.", "structure": {"cell": {"a": 7.02, "b": 4.275, "c": 7.445}, "sites": [["Y", "4c", 0.0032, 0.25, 0.2014], ["Pt", "4c", 0.3008, 0.25, 0.9154], ["Si", "4c", 0.1867, 0.25, 0.588]], "relaxed_in": "r²SCAN", "starting_structure": "a calculated one from the Materials Project", "slab": {"atoms": 24, "thickness_A": 14.0, "surface_cell": {"a": 4.27, "b": 7.45, "gamma": 90.0}}}, "values": {"mean_surface_energy_J_per_m2": 1.73, "work_function_eV": [5.02, 3.25], "mean_tensile_surface_stress_averaged_over_directions_N_per_m": 1.6, "outer_atoms_move_out_from_slab_middle_A": [{"Si": -0.08}, {"Y": -0.11}]}, "ground_state": {"method": "r²SCAN", "program": "dft", "energy_above_hull_meV_per_atom": 8, "magnetic_order": "none"}, "notes_on_the_results": {"notes": ["Another cut of this face gives 1.67 J/m².", "The remaining notes are on the crystal's structure and ground state.", "The crystal lies 8 meV per atom above another structure of this formula, one built by analogy with a form of YPdSi, in space group Pmmn."]}, "run_times": {"this_property": ["The learned potential PET-OMat, first guess at the structure, which DFT may not use (12 atoms): 14 s on 4 vCPUs (Intel Xeon).", "The learned potential PET-OMat, screening and relaxations of candidate slabs, 3 runs (at most 112 atoms): from 36 s (1 face) to 4.5 min (14 faces) on 16 vCPUs (Intel Xeon), summing to 6.0 min.", "r²SCAN relaxation in a fixed cell, 4 runs (cell with vacuum): from 26 s to 46 s (both of those: 24 atoms, 45 k-points, 5 steps) on 16 vCPUs (AMD EPYC), summing to 2.4 min.", "r²SCAN single point, 7 runs: from 17 s (12 atoms, 936 k-points) to 67 s (24 atoms, 104 k-points, cell with vacuum) on 16 vCPUs (AMD EPYC), summing to 3.9 min.", "Together these used 3.3 vCPU-hours.", "These runs were for 4 cuts of its faces together."]}}